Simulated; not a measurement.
{"formula": "TlCu2TaS4", "space_group": "Ama2", "property": "electric field gradients and quadrupole couplings", "method": {"name": "r²SCAN", "program": "dft", "known_error": "In our tests on 74 crystals, 83 quadrupole couplings of various elements lay typically 10% from the measured ones, and within 25% four times in five, though small ones can be far off."}, "notes": ["The gradients are for atoms at rest. Vzz is the tensor's principal value of largest size. A coupling is the size of eQVzz/h, for the isotope's tabulated quadrupole moment Q (Stone, IAEA, INDC(NDS)-0833, 2021). A site's number counts its element's sites in the structure's order.", "Spin–orbit coupling is left out, which can move the gradients at and beside Tl and Ta. In our tests it moved some heavy elements' by next to nothing, and Bi's in Bi₂Se₃ by over half.", "We haven't compared a gradient at Tl with measurement, so the known error doesn't cover it.", "The remaining notes are on the crystal's structure and ground state.", "r²SCAN puts Cu's and Ag's filled d levels too high, so such a compound's gap is typically 0.6 to 1.1 eV too narrow, and can close.", "With spin–orbit coupling a gap in r²SCAN is usually too narrow, so it needn't be nearer the real one than the gap without."], "caution": "Some of these results are doubtful; see the notes after them.", "values": {"sites": {"Tl": {"Vzz_1e21_V_per_m2": -4.41, "asymmetry": 0.1}, "Cu1": {"Vzz_1e21_V_per_m2": 1.41, "asymmetry": 0.98, "isotope": "63Cu", "quadrupole_coupling_size_MHz": 7.52, "highest_NQR_line_MHz": 4.32}, "Cu2": {"Vzz_1e21_V_per_m2": -1.94, "asymmetry": 0.32, "Vzz_axis": "at 29° to its shortest bond (to S)", "isotope": "63Cu", "quadrupole_coupling_size_MHz": 10.3, "highest_NQR_line_MHz": 5.26}, "Ta": {"Vzz_1e21_V_per_m2": -10.7, "asymmetry": 0.2, "isotope": "181Ta", "quadrupole_coupling_size_MHz": 822, "highest_NQR_line_MHz": 175}, "S1": {"Vzz_1e21_V_per_m2": 4.73, "asymmetry": 0.08, "isotope": "33S", "quadrupole_coupling_size_MHz": 7.93, "highest_NQR_line_MHz": 3.97}, "S2": {"Vzz_1e21_V_per_m2": -2.28, "asymmetry": 0.79, "isotope": "33S", "quadrupole_coupling_size_MHz": 3.83, "highest_NQR_line_MHz": 2.1}, "S3": {"Vzz_1e21_V_per_m2": 4.73, "asymmetry": 0.46, "isotope": "33S", "quadrupole_coupling_size_MHz": 7.94, "highest_NQR_line_MHz": 4.11}}}, "structure": {"cell": {"a": 7.418, "b": 18.394, "c": 5.521}, "sites": [["Tl", "4b", 0.25, 0.1815, 0], ["Cu", "4a", 0, 0, 0.2265], ["Cu", "4b", 0.25, 0.394, 0.2084], ["Ta", "4b", 0.25, 0.3885, 0.7079], ["S", "4b", 0.25, 0.2909, 0.4539], ["S", "4b", 0.25, 0.493, 0.4715], ["S", "8c", 0, 0.106, 0.4525]], "relaxed_in": "r²SCAN", "starting_structure": "a measured one from the Crystallography Open Database"}, "ground_state": {"method": "r²SCAN", "program": "dft", "energy_above_hull_meV_per_atom": 0, "magnetic_order": "none"}, "notes_on_the_results": {"notes": ["By Löwdin's projections, Cu1's d orbitals hold 9.73 electrons, and dxy + dx²−y² − (dxz + dyz)/2 − dz² is −0.02, with z along the axis of Vzz; Cu2's d orbitals hold 9.72 electrons, and dxy + dx²−y² − (dxz + dyz)/2 − dz² is +0.02, with z along the axis of Vzz. These counts move charge from anions to cations, so they compare only between sites with like neighbours, and to about 0.03 electron. A positive imbalance makes Vzz more positive, but uneven p orbitals, which aren't counted, often outweigh it.", "Where the asymmetry is near 1, Vzz's sign and axis say little."]}, "run_times": {"this_property": ["r²SCAN single point with electric field gradients (16 atoms, 135 k-points): 43 s on 4 vCPUs (AMD EPYC).", "r²SCAN single point (16 atoms, 135 k-points): 58 s on 4 vCPUs (AMD EPYC).", "Together these used 6.7 vCPU-minutes."]}}